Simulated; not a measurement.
{"formula": "NaBaInS3", "space_group": "Cmcm", "property": "relaxed structure and formation energy", "method": {"name": "r²SCAN+rVV10", "program": "dft"}, "notes": ["A learned potential took the relaxation's first steps, and DFT finished it. No distortion of lower symmetry was looked for, except any that an order of spins or orbitals brings, so the crystal may be unstable against one.", "The hull is built from a list of measured and predicted phases of these elements, in the same method. Most of those were relaxed by a learned potential and then loosely by DFT, which in a few left the potential's cell as it was.", "A label such as S1 counts that element's sites, in the structure's order.", "The formation energy is relative to bcc Na, bcc Ba, fcc In and orthorhombic S₈.", "Our list of phases has no other structure of this formula, so none was compared.", "The gap in r²SCAN+rVV10 is typically 20 to 30% too narrow, by our tests."], "values": {"formation_energy_eV_per_atom": -1.492, "energy_above_hull_meV_per_atom": 72, "cohesive_energy_eV_per_atom": 4.03, "band_gap_eV": 2.03, "gap_is_direct": false, "least_direct_gap_eV": 2.06, "density_g_per_cm3": 4.05, "volume_Å3_per_atom": 25.38, "magnetic_order": "none", "dimensions_of_bonding": 3, "is_polar": false, "nearest_neighbours_Å": {"In–S": 2.42, "Na–S": 2.78, "Ba–S": 3.22}, "neighbours": {"Na": "6 S (2 at 2.78 and 4 at 2.96 Å) [NaS₆ octahedron]", "Ba": "8 S (2 at 3.22, 4 at 3.25 and 2 at 3.60 Å)", "In": "4 S (2 at 2.42 and 2 at 2.55 Å) [InS₄ tetrahedron, angles 104 to 111°]", "S1": "2 In at 2.55 Å, 2 Na at 2.78 Å and 2 Ba at 3.22 Å", "S2": "1 In at 2.42 Å, 2 Na at 2.96 Å and 3 Ba (2 at 3.25 and 1 at 3.60 Å)"}, "shortest_distances_of_other_pairs_Å": {"Na–In": 3.36, "Ba–In": 3.75}, "lowest_mixture_of_other_formulas": [{"formula": "NaInS2", "space_group": "R-3m", "share_of_atoms": 0.667, "formation_energy_eV_per_atom": -1.121, "structure_is_from": "the Materials Project"}, {"formula": "BaS", "space_group": "Fm-3m", "share_of_atoms": 0.333, "formation_energy_eV_per_atom": -2.448, "structure_is_from": "the Materials Project"}], "energy_above_that_mixture_meV_per_atom": 72}, "structure": {"cell": {"a": 4.156, "b": 14.119, "c": 10.381}, "sites": [["Na", "4a", 0, 0, 0], ["Ba", "4c", 0, 0.256, 0.25], ["In", "4c", 0, 0.5352, 0.25], ["S", "4c", 0, 0.9303, 0.25], ["S", "8f", 0, 0.3593, 0.5668]], "relaxed_in": "r²SCAN+rVV10", "before_relaxation": {"source": "a calculated one from the Alexandria database", "space_group": "Cmcm", "cell": {"a": 4.18, "b": 14.337, "c": 10.835}, "sites": [["Na", "4a", 0, 0, 0], ["Ba", "4c", 0, 0.2513, 0.25], ["In", "4c", 0, 0.5328, 0.25], ["S", "4c", 0, 0.9272, 0.25], ["S", "8f", 0, 0.3617, 0.5737]]}}, "notes_on_the_results": {"notes": ["Through its 6 S, Na shares edges with 2 Na, 6 Ba and 4 In, and corners with 2 Na (Na–S–Na 138°) and 4 Ba. Through its 8 S, Ba shares faces with 2 Ba, edges with 6 Na, 4 Ba and 3 In, and corners with 4 Na and 4 In. Through its 4 S, In shares edges with 4 Na and 3 Ba, and corners with 4 Ba and 2 In (In–S–In 109°).", "No moments survive from a start with parallel spins.", "The band gap is indirect, from Γ to the zone-boundary point k = (0, 1, 0). The least direct gap lies at the zone-boundary point k = (0, 1, 0). Here k is in the reciprocal axes of the conventional cell."], "on_the_method": {"known_error": "On compounds with a large volume per atom in our tests, it missed measured formation enthalpies by 0.06 eV per atom and volumes by 1.7% on average. Its competing phases and elements may have used any of our builds. Put on one zero, their energies agreed within 0.13 meV per atom in nine of ten, but about one magnetic run in fifty ended in another state."}}, "run_times": {"relaxation_and_ground_state": ["The learned potential PET-MAD, first guess at the structure, which DFT may not use (12 atoms): 10 s on 4 vCPUs (AMD EPYC).", "r²SCAN+rVV10 single point, 2 runs (12 atoms): 25 s (144 k-points) and 32 s (48 k-points, spin-polarised) on 4 vCPUs (Intel Xeon).", "r²SCAN+rVV10 relaxation (12 atoms, 48 k-points, 7 steps): 7 s on 16 vCPUs (Intel Xeon).", "r²SCAN+rVV10 single point with band energies (12 atoms, 48 k-points, bands at 52 k-points): 16 s on 16 vCPUs (Intel Xeon).", "r²SCAN+rVV10 single point with band energies (12 atoms, 48 k-points, bands at 13 k-points): 18 s on 4 vCPUs (Intel Xeon).", "Together these used 12 vCPU-minutes."]}}